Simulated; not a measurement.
{"formula": "Sr2DyNbO6", "space_group": "P2_1/c", "property": "point defect", "of": {"defect": "Dy on Nb's site"}, "method": {"name": "r²SCAN supercell at one k-point, searched from several starting structures in PBEsol, relaxed in VASP, given its energies by single points in our DFT code, corrected for its size, and set against HSE06's band edges, with the 4f electrons of Dy held in the core, as many as Dy³⁺ has", "program": "VASP 6.6.1 for the supercells' structures, with our DFT code for their energies, our DFT code for the band edges and the permittivity, and pydefect 0.10.1 for the correction", "known_error": "This sort of defect wasn't checked systematically, but donors' levels deeper than 0.1 eV were 0.4 eV from measured ones on average, and anion vacancies' 0.6 eV; any level at which the 4f shell of Dy gains or loses an electron is missing, and so is any charge that needs one, and localised holes were up to 0.8 eV too deep; formation energies were 0.5 eV off for Schottky and Frenkel pairs, nearly all in halides, and a like calculation of neutral oxygen vacancies was 0.8 eV off. All those tests but the oxygen vacancies' had VASP's energies for the supercells, and not our DFT code's. The cells weren't relaxed again in our DFT code, which would usually change the energies only slightly. A capture's relaxation and emission peak are more sensitive to that."}, "notes": ["Charges from +4 to −2 were calculated, in a supercell of 80 atoms whose images lie 11.6 Å apart. There, at one mean-value k-point, away from Γ, VASP relaxed 26 defect structures with PBEsol, and then, with r²SCAN, the best at each charge that the defect held. A relaxation stops, often at its first step in the second functional, once it is predicted to gain under 4 meV more in the first or 8 meV in the second, and that gain is counted. One that runs out of steps may have up to 50 meV left. The size correction (after Kumagai and Oba) uses a static permittivity of 29 to 35 by axis.", "Aligned by the mean electrostatic potential, HSE06's valence-band top lies 0.75 eV below r²SCAN's, and its conduction-band bottom 0.32 eV above r²SCAN's, whose gap is 3.80 eV with the supercell's settings. The 4f electrons of Dy are held in the core, so any band edge, level or trapping that they would bring is left out. Unless it is said below, a deep level stays put while those edges move, so its depth changes by that edge's shift.", "The remaining notes are on the crystal's structure and ground state.", "Dy is calculated as trivalent, with its 4f electrons held in the core, so their moment and levels are left out. Its PAW file is pslibrary's, regenerated with an added f projector that was set by agreement with VASP.", "The gap in r²SCAN is usually too narrow, but the 4f levels that are left out, above all Pr's and Tb's, can really lie inside a wide gap, and make the real one narrower still."], "caution": "Some of these results are doubtful; see the notes after them.", "values": {"host_band_gap_eV": 4.87, "stable_charges": [0, -1, -2], "further_charges_may_be_stable": true, "transition_levels": [{"charges": "0/-1", "above_valence_band_eV": null, "below_conduction_band_eV": null}, {"charges": "-1/-2", "above_valence_band_eV": null, "below_conduction_band_eV": null}], "formation_energy_with_fermi_level_at_valence_band_top_eV": {"0": null, "-1": 4.51, "-2": 5.81}, "formation_energy_with_fermi_level_in_mid_gap_eV": 0.94, "growth_for_these_energies": {"favours_the_defect": "most", "chemical_potentials_from_elements_at_0_K_eV": {"Dy": -8.16, "Nb": -9.5}, "in_equilibrium_with": ["O₂ gas at 1000 K and 1 bar", "solid SrO from the Materials Project", "solid SrDy₂O₄ from the Materials Project"]}, "opposite_growth": {"chemical_potentials_from_elements_at_0_K_eV": {"Dy": -3.13, "Nb": -0.12}, "in_equilibrium_with": ["solid SrNbO₃ from the Materials Project"], "adds_to_formation_energy_eV": 4.36}, "unpaired_electrons_outside_4f_shells": {"0": null, "-1": 1, "-2": 0}, "capture_of_a_carrier": {"charge_before": -1, "captures": "electron", "zero_phonon_line_eV": 3.56, "relaxation_energy_eV": 0.9, "mean_phonon_energy_meV": 48, "huang_rhys_factor": 18.6, "classical_barrier_to_nonradiative_capture_eV": 1.97, "emission_peak_if_radiative_eV": 2.66, "emission_width_at_300_K_eV": 0.57}}, "structure": {"cell": {"a": 5.806, "b": 5.887, "c": 10.067, "beta": 125.01}, "sites": [["Sr", "4e", 0.2583, 0.0375, 0.7496], ["Dy", "2a", 0, 0, 0], ["Nb", "2d", 0.5, 0, 0.5], ["O", "4e", 0.1837, 0.0243, 0.2654], ["O", "4e", 0.2676, 0.6968, 0.0416], ["O", "4e", 0.351, 0.2253, 0.0453]], "relaxed_in": "r²SCAN", "starting_structure": "a calculated one from the Open Quantum Materials Database"}, "ground_state": {"method": "r²SCAN", "program": "our DFT code", "energy_above_hull_meV_per_atom": 0, "magnetic_order_without_4f_moments": "none"}, "notes_on_the_results": {"notes": ["The formation energies and levels are from single points in our DFT code with r²SCAN, at the same k-point, on the structures that VASP relaxed: the perfect cell's and the defect's at charges of +2, +1, 0, −1 and −2, and also as the trapped hole distorts it. The elements' energies are our DFT code's too, as the chemical potentials are. The structures, the spins, the orbitals that decide which states count and the relaxation that follows a capture are VASP's. So are r²SCAN's own gap and band edges above, and the energy by which the perfect crystal traps a carrier, which therefore compares only roughly with the energies here. Our DFT code holds the 4f electrons of Dy in the core too, with an f projector that was set by agreement with VASP.", "At the level (−1/−2) the hole is localised on a single O (one with 2 Dy and 3 Sr neighbours). Its energy is taken from the orbital that it empties, in the distorted cell with that orbital filled, since r²SCAN would spread it out, and moves with the valence-band top from r²SCAN to HSE06. At a charge of +1 the hole has a wide orbital made of the band's own states, so that hole's energy is counted from the valence-band top, and moves with it from r²SCAN to HSE06.", "At a charge of −2, it has 6 O at 2.21 Å, where Nb had 6 O at 2.00 Å. At a charge of 0, it has 6 O at 2.11 to 2.32 Å, where Nb had 6 O at 2.00 Å, and one O atom has moved 1.1 Å off its site, and two O have formed a bond of 1.51 Å. At a charge of +1, with one unpaired electron and 50% of the atoms' spin on four O, it has 6 O at 2.10 to 2.32 Å, where Nb had 6 O at 2.00 Å, and one O atom has moved 1.1 Å off its site, and two O have formed a bond of 1.49 Å. At a charge of −1 the defect has the localised hole. 61% of its orbital is on one O, with 9% on one Dy and 7% on another O, up to 4.4 Å away. The first O's 2 bonds to Dy, of 2.11 to 2.20 Å, lengthen by between 0.07 and 0.13 Å, and its 3 bonds to Sr, of 2.41 to 2.94 Å, change by between −0.03 and +0.16 Å.", "At a charge of −1 the defect can capture an electron from the conduction-band bottom, which frees 3.56 eV. The atoms then move, by 2.7 amu^½ Å in mass-weighted distance, and give 0.90 eV to phonons, so the emission peaks at 2.66 eV. Of that relaxation, 0.35 eV is the correction for the cell's size, mostly for the ions' polarisation beyond it. The motion and its forces are only those within the cell. By the forces that set off that motion, the phonons' mean energy is 48 meV, and so the Huang–Rhys factor is 19. That makes the band 0.49 eV wide at half its height in the cold, and 0.57 eV at 300 K. The two states' parabolas cross 2.0 eV up, which is the classical barrier to capture without light. Any error in HSE06's gap passes into these energies. Stiff modes rule the phonons' mean energy, so the Huang–Rhys factor is a lower bound. This isn't the light of a transition within Dy's own d or f shells, which wasn't calculated. The electron is taken from its band's edge, though by this method it first traps itself in this crystal, by 0.33 eV, which would lower the zero-phonon line by as much. In our tests in GaN, this method's emission peaks were 0.15 to 0.9 eV too low.", "At a charge of +1, but for the move of the valence-band top to HSE06's, holes are bound hardly more deeply than in the perfect crystal, if at all, and may lie on the host. So that charge isn't counted. By this method a hole also traps itself in the perfect crystal, by 0.72 eV, so no more than the rest of its depth binds it to the defect. Whether a charge more positive than 0 is stable isn't known, since that turns on an energy that this method can't give.", "O₂ is taken as no richer than at 1000 K and 1 bar, and all else is at 0 K. With the Fermi level near enough to the conduction-band bottom its energy is below zero, so it would form until it had pushed the Fermi level back.", "The charge −1 is stable by only 0.03 eV, which is within this method's error, so it may not be stable at all. This Dy has no valence electron left to give once the defect's charge is −2, so at 0 the further holes are on the host's atoms. Only the nearest neighbours are listed, so longer bonds may be left out. In such a compound of Nb, HSE06's gap may be too wide as well as too narrow, and the levels' depths err with it. The edges' error also passes into the formation energies of charged states, and of those with a shallow or localised carrier.", "With two or more holes, this defect may have a lower structure than the search found, since two O atoms can then bond, and not every pair was tried. So the values that this is likeliest to change aren't given, and the others are for the structures that were found."]}, "run_times": {"this_property": ["Our DFT code, r²SCAN single point (20 atoms, 36 k-points): 15 s on 4 vCPUs (AMD EPYC).", "Our DFT code, HSE06 single point with band energies (20 atoms, 24 k-points, bands at 5 k-points): 1.9 min on 16 vCPUs (AMD EPYC).", "Our DFT code, r²SCAN single point with band energies (20 atoms, 64 k-points, bands at 4 k-points): 21 s on 4 vCPUs (AMD EPYC).", "Our DFT code, r²SCAN DFPT Γ-point phonons, permittivity and Born charges with their ground state (20 atoms, 36 k-points, 144-point k-mesh for the field's response in a reduced basis): 8.5 min on 16 vCPUs (AMD EPYC).", "pydefect, finite-size charge corrections, 32 runs: 2 to 5 s each on 4 vCPUs, summing to 83 s.", "Our DFT code, r²SCAN single point, 7 runs (80 atoms, 1 k-point): from 10 s (charged cell) to 58 s (spin-polarised, charged cell) on 16 vCPUs (Intel Xeon), summing to 3.3 min.", "Our DFT code, r²SCAN single point with band energies (20 atoms, 64 k-points, bands at 14 k-points): 9 s on 16 vCPUs (Intel Xeon).", "Its runs, timed or not, include those on the perfect crystal, and any on an element, but not those behind its hull of competing phases."]}}